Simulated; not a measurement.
{"formula": "BaWO4", "space_group": "I4_1/a", "property": "lattice thermal conductivity", "of": {"temperature_K": 300}, "method": {"name": "the phonons' Boltzmann equation with three-phonon, four-phonon and isotope scattering, and wave-like tunnelling between branches, on forces from r²SCAN", "program": "The DFT code, phono3py 4.13 and FourPhonon 1.3, with our own scripts for the force constants", "known_error": "In our test of r²SCAN near 300 K on 44 crystals that are bonded in three dimensions, it lay typically 13% above single crystals' measured values and 50% above polycrystals', and one in ten was off by a factor of 2."}, "notes": ["The crystal is taken as perfectly ordered, and any mixing of its elements on one kind of site, as in a solid solution, would usually lower the conductivity, and greatly if their masses differ widely.", "The conductivity is a mean over directions, for the perfect lattice as it is at 0 K, whether or not that survives to this temperature.", "The force constants were fitted to the forces in 118 randomly displaced supercells, with Born charges found by perturbation theory with r²SCAN.", "The strongest bonds set the cubic forces' share, which says little of a loosely held atom.", "The carriers' medians are weighted by the heat that each mode carries, and that of the free path needn't be the product of the other two. These medians follow whichever modes still carry the heat, so more scattering can raise them.", "Branches are counted from the lowest at each wavevector.", "The phonons' mesh has 810 wavevectors, and a listed mode's share of the heat is that of all its equivalent wavevectors together. The modes nearest Γ also stand for the longer waves that the mesh misses, so their shares, and those of the lowest frequencies, depend on the mesh.", "Tunnelling between branches is in the conductivity, and is left out of the shares of the heat and of the medians.", "The grains' walls are taken to scatter every phonon. The values by axis within one grain have the bulk crystal's tunnelling.", "Wavevectors q are in the reciprocal axes of the conventional cell.", "The values leave out spin–orbit coupling.", "The remaining notes are on the crystal's structure and ground state.", "In a wide-gap oxide of Ti, V, Nb, Ta, Mo or W, the gap in r²SCAN is typically 0 to 15% below the measured edge of absorption, by our tests."], "structure": {"origin_choice": 2, "cell": {"a": 5.643, "c": 12.684}, "sites": [["Ba", "4a", 0, 0.25, 0.125], ["W", "4b", 0, 0.25, 0.625], ["O", "16f", 0.125, 0.0196, 0.7036]], "relaxed_in": "r²SCAN", "starting_structure": "a calculated one from the Materials Project"}, "values": {"conductivity_W_per_m_K": 2.5, "conductivity_by_axis_W_per_m_K": {"a": 2.6, "b": 2.6, "c": 2.2}, "isotopically_pure_conductivity_W_per_m_K": 2.5, "conductivity_in_100_nm_grains_W_per_m_K": 1.9, "conductivity_by_axis_within_one_100_nm_grain_W_per_m_K": {"a": 2.0, "b": 2.0, "c": 1.7}, "frequency_below_which_heat_is_carried_in_100_nm_grains_cm-1": {"50%": 50, "90%": 186}, "percent_of_heat_by_the_lowest_three_branches_in_100_nm_grains": 67, "lattice_thermal_diffusivity_mm2_per_s": 1.3, "isochoric_heat_capacity_MJ_per_m3_K": 1.91, "heat_carriers": {"median_free_path_nm": 20, "median_speed_km_per_s": 1.9, "median_lifetime_ps": 9.2, "percent_of_heat_capacity_that_carries_half_the_heat": 1.3}, "frequency_below_which_heat_is_carried_cm-1": {"50%": 42, "90%": 143}, "percent_of_heat_by_frequency_cm-1": {"0 to 50": 59, "50 to 100": 27, "100 to 150": 4, "150 to 200": 3, "200 to 250": 0, "250 to 300": 1, "300 to 350": 2, "over 350": 4}, "percent_of_heat_by_branch": {"1": 27, "2": 23, "3": 25, "4": 5, "5": 2, "6": 2, "7 to 36": 17}, "modes_that_carry_the_most_heat": [{"branch": 3, "at": "q = (1/9, 0, 0)", "equivalent_wavevectors": 4, "frequency_cm-1": 26, "speed_km_per_s": 4.0, "lifetime_ps": 34, "percent_of_heat": 4.9}, {"branch": 3, "at": "q = (1/9, 0, 1/5)", "equivalent_wavevectors": 8, "frequency_cm-1": 32, "speed_km_per_s": 3.8, "lifetime_ps": 18, "percent_of_heat": 3.5}, {"branch": 2, "at": "q = (1/9, 0, 0)", "equivalent_wavevectors": 4, "frequency_cm-1": 15, "speed_km_per_s": 3.0, "lifetime_ps": 32, "percent_of_heat": 2.5}, {"branch": 1, "at": "q = (1/9, 1/9, 0)", "equivalent_wavevectors": 4, "frequency_cm-1": 15, "speed_km_per_s": 2.4, "lifetime_ps": 58, "percent_of_heat": 2.5}, {"branch": 3, "at": "q = (0, 0, 1/5)", "equivalent_wavevectors": 2, "frequency_cm-1": 19, "speed_km_per_s": 3.6, "lifetime_ps": 54, "percent_of_heat": 2.2}, {"branch": 1, "at": "q = (1/9, 0, 1/5)", "equivalent_wavevectors": 8, "frequency_cm-1": 15, "speed_km_per_s": 1.8, "lifetime_ps": 42, "percent_of_heat": 2.0}, {"branch": 3, "at": "q = (1/9, 1/9, 1/5)", "equivalent_wavevectors": 8, "frequency_cm-1": 42, "speed_km_per_s": 3.7, "lifetime_ps": 11, "percent_of_heat": 1.9}, {"branch": 2, "at": "q = (1/9, 0, 1/5)", "equivalent_wavevectors": 8, "frequency_cm-1": 19, "speed_km_per_s": 2.4, "lifetime_ps": 24, "percent_of_heat": 1.9}], "heat_capacity_weighted_anharmonic_linewidth_percent_of_frequency": 2.4, "cubic_forces_at_classical_thermal_displacements_percent_of_harmonic": 15, "four_phonon_percent_of_heat_carrying_phonons_scattering": 10, "tunnelling_percent_of_conductivity": 9}, "measured": ["The measured thermal conductivity of the lattice is 2.26 W/(m K), along c, at 323 K, by the laser flash method, on a single crystal (Ge et al., Journal of Applied Physics, 2005).", "The measured thermal conductivity of the lattice is 2.32 W/(m K), in the basal plane, at 323 K, by the laser flash method, on a single crystal (Ge et al., Journal of Applied Physics, 2005).", "Defects scatter too, so a real sample's value tends to lie below a perfect crystal's.", "Measured: thermal conductivity 3 W/(m K) (tetragonal).", "Measured: thermal conductivity 2.324 W/(m K) (single crystal, in the basal plane, 323.15 K, laser flash diffusivity with measured specific heat and density).", "Measured: thermal conductivity 2.256 W/(m K) (single crystal, along c, 323.15 K, laser flash diffusivity with measured specific heat and density)."], "ground_state": {"method": "r²SCAN", "program": "dft", "energy_above_hull_meV_per_atom": 0, "magnetic_order": "none"}, "notes_on_the_results": {"notes": ["The conductivity would be 14% higher without four-phonon scattering, and unchanged in the relaxation-time approximation.", "Our own correction for the longest sound waves, which phono3py's mesh samples poorly, gives 11% of the conductivity.", "Tunnelling isn't calculated again for the mean values without four-phonon scattering, with one isotope of each element and in grains, but is held at 0.21 W/(m K).", "By the fitted force constants, the lowest optical mode at Γ is 62 cm⁻¹, moving the atoms mostly along c, with 73% of its kinetic energy on W, 15% on O and 12% on Ba; and the lowest mode of the waves that double the cell, at the zone-boundary point q = (0, 0, 1), is 43 cm⁻¹, moving the atoms mostly perpendicular to c, with 48% of its kinetic energy on W, 31% on Ba and 21% on O.", "A separate calculation of its harmonic spectrum, by frozen waves, found no imaginary mode at its own wavevectors."]}, "run_times": {"this_property": ["Drawing of randomly displaced supercells: 2 s on 4 vCPUs (AMD EPYC).", "r²SCAN single point, 56 runs: from 8 s (48 atoms, 2×2×2 k-mesh) to 19 s (60 atoms, 6 k-points) on 16 vCPUs, summing to 10 min.", "r²SCAN single point, 66 runs: from 12 s (36 atoms, 4 k-points) to 32 s (60 atoms, 4 k-points) on 4 vCPUs (AMD EPYC), summing to 24 min.", "r²SCAN DFPT permittivity and Born charges with their ground state (12 atoms, 4×4×4 k-mesh, further k-points of its own for the field's response): 8 s on 16 vCPUs (AMD EPYC).", "phono3py and FourPhonon, phonon Boltzmann transport with three-phonon scattering and randomly sampled four-phonon processes, after a fit of force constants to given forces (12 atoms, 810 three-phonon q-points): 3.7 min on 16 vCPUs (AMD EPYC).", "Together these used 5.3 vCPU-hours."]}}